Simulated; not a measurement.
{"property": "XPS core-level shifts at a defect", "host": "α-Al₂O₃", "formula": "Al2O3", "space_group": "R-3c", "defect": "Mg on a site of Al next to a vacancy of O", "symbol": "Mg_Al–v_O(-1)", "charge": -1, "series": ["Core-level shifts of Mg in α-Al₂O₃", "Core-level shifts of the host's atoms around a guest on a site of Al next to a vacancy of O in α-Al₂O₃"], "method": "Every value is calculated by DFT, and not measured, in the plane-wave PAW program VASP 6.6.1. The cell has 190 sites, on a lattice from r²SCAN in our DFT code, with one mean-value k-point, a cutoff of 410 eV and the PAW files Al_GW, Mg_GW and O. The start is the lowest state of this charge in an earlier search of many sites, shapes and spins, in r²SCAN and HSE06. Its relaxation is in the meta-GGA r²SCAN, as a closed shell. That state's bonds, charges and core levels are used to choose at most three atoms, within 5.5 Å of the defect. On that structure, r²SCAN, the screened hybrid HSE06 and the GGA PBEsol give each one's binding energy as the difference of two total energies (ΔSCF), without and with a whole core hole. Its electron leaves the cell, the valence electrons relax, and the atoms and the other core electrons are held. The hole has no spin, and there is no spin–orbit coupling. Such an energy holds a constant of the PAW file, so only its shift is given, from a reference in the same supercell. Our own code aligns each cell with the perfect one by its far atoms' core levels, and takes out the potential of a charged defect's images, as Kumagai and Oba's point charges (Phys. Rev. B 89, 195205) in the crystal's calculated static permittivity. Bader charges are from critic2, with the smooth valence density summed in the whole density's basins, so they can differ from all-electron ones. The warm-ups start from neutral atoms' density, which in a charged cell draws a harmless warning from VASP's mixer (BRMIX).", "definitions": "A positive shift is to a higher binding energy. It's that between two peaks of one sample, with one Fermi level, in the limit of few defects. A defect that moves the Fermi level also moves all the peaks together, which isn't counted. A charged defect's own potential is counted, with no screening by free carriers or by a nearby defect of the other sign. The initial-state part is from the Kohn–Sham core level in the ground state, and the screening part is the rest, which is negative where the electrons screen the hole better than at the reference. The final state is the one that an SCF with a closed shell reached, and there are no satellites, widths or intensities. Few atoms lie beside a dilute defect, so a shift doesn't show that its peak could be seen. A small v is a vacancy.", "lab_check": "This method missed its lab check, whose mark was a mean miss of 25%. On 36 shifts of a host's atom with one or two known bonds changed, r²SCAN's mean miss was 0.63 eV, or 56% of the measured shifts' mean size (59% in HSE06 and 52% in PBEsol). Of the 34 that were measured at 0.3 eV or more, it gave 33 the right sign and 1 almost no shift, but it gave the smaller shift of Si–H in silicon the wrong sign. All are lines of O, C, Si, Ge or As, so no metal's line was checked, and none was measured at a lone defect in a bulk crystal. They are of the same bond at a surface, at an interface or in a film, where its strain, screening and charge differ. Our shift was too large in 13 of the 14 where our defect was charged (mostly O–H), and too small in 15 of the 22 where it was neutral. On 6 shifts between two forms of a guest, mostly in heavily doped or implanted samples, r²SCAN's mean miss was 2.55 eV (89%), with every sign right. Most of that miss is from two shifts in SiO₂ between forms of opposite charge, which it made about 2.5 times too large.", "known_error": "In our tests in r²SCAN, a cell about twice as large moved 35 shifts at 16 charged defects by a mean 0.02 eV (1.5% of their mean size) and at most 0.08, and 12 shifts at 6 neutral ones by a mean 0.04 eV (6%) and at most 0.15, at a deep defect in silicon. A cutoff of 600 eV with harder PAW files for the light elements moved 20 shifts by a mean 0.01 eV (0.7%). Like atoms' core levels in the perfect cells differ by up to 0.04 eV, and mostly by under 0.01, so a shift of under 0.1 eV means little. Searching 61 defects again, with three times the random moves, found a lower state at 7 of their 183 stable charges (4%).", "notes": ["Any electrons in the empty site are counted in its neighbours' Bader charges, and can be shared out unevenly among like atoms, so only their sum is reliable.", "In our test on one pair of gas molecules, the frozen core of this PAW file for Mg made the Mg 2p shift 13% larger than all-electron ΔSCF's in PySCF.", "In our tests on a few gas molecules, the frozen core of this PAW file for Al put two Al 2p shifts a mean 0.15 eV (12%) off all-electron ΔSCF's in PySCF."], "lines": [{"line": "Mg 2p", "atom": "Mg1", "which": "the defect's own Mg", "neighbours_in_r²SCAN": "5 O at 1.96 to 2.19 Å", "Bader_charge_in_r²SCAN_e": 1.63, "against": "the line of Mg_Al(-1) in the same crystal", "shift_eV": {"r²SCAN": -0.07, "HSE06": -0.05, "PBEsol": -0.04}, "agreement_between_methods": "The three methods agree that it's within 0.1 eV of zero. They span 0.03 eV.", "parts_in_r²SCAN_eV": {"initial_state": 0.28, "screening": -0.35}, "alignment_and_images_included_in_r²SCAN_eV": -0.03, "reference_sites_in_r²SCAN": [{"neighbours": "6 O at 1.95 to 2.09 Å", "Bader_charge_e": 1.66}]}, {"line": "O 1s", "atom": "O5", "which": "the O whose bonds the defect changes most, or one of several such, which is on or near a site of its own, 2.0 Å from the nearest part of the defect", "neighbours_in_r²SCAN": "3 Al at 1.81 to 1.92 Å and 1 Mg at 1.96 Å", "Bader_charge_in_r²SCAN_e": -1.66, "against": "the line of O in the perfect crystal", "shift_eV": {"r²SCAN": -0.94, "HSE06": -0.94, "PBEsol": -0.91}, "agreement_between_methods": "The three methods agree on the sign. They span 0.03 eV, or 3% of their mean size.", "parts_in_r²SCAN_eV": {"initial_state": -0.99, "screening": 0.05}, "alignment_and_images_included_in_r²SCAN_eV": -0.38, "reference_sites_in_r²SCAN": [{"neighbours": "4 Al at 1.86 to 1.97 Å", "Bader_charge_e": -1.67}]}, {"line": "Al 2p", "atom": "Al2", "which": "the Al whose bonds the defect changes most, or one of several such, which is on or near a site of its own, 1.7 Å from the nearest part of the defect", "neighbours_in_r²SCAN": "5 O at 1.88 to 2.08 Å", "Bader_charge_in_r²SCAN_e": 1.26, "against": "the line of Al in the perfect crystal", "shift_eV": {"r²SCAN": -1.11, "HSE06": -1.04, "PBEsol": -0.99}, "agreement_between_methods": "The three methods agree on the sign. They span 0.12 eV, or 11% of their mean size.", "parts_in_r²SCAN_eV": {"initial_state": -0.51, "screening": -0.6}, "alignment_and_images_included_in_r²SCAN_eV": -0.39, "reference_sites_in_r²SCAN": [{"neighbours": "6 O at 1.86 to 1.97 Å", "Bader_charge_e": 2.51}]}], "structure_in_r²SCAN": {"shape": "One Mg lies on a 6-fold site of Al, with 5 O at 1.96 to 2.19 Å. A 4-fold site of O is empty, 1.70 Å from the Mg.", "largest_force_eV_per_Å": 0.02, "triplet_above_the_closed_shell_at_this_structure_and_k_point_eV": 3.91, "nearest_and_most_shifted_atoms": {"columns": "atom, x, y and z (Å from the defect's middle), Bader charge (e), and initial-state shift (eV; Al 2p, Mg 2p and O 1s) from its own site in the perfect crystal, or for one of the defect's own atoms from its reference", "rows": ["Mg1 0.432 0.643 -0.356 +1.63 +0.28", "Al2 0.425 -1.941 1.137 +1.26 -0.51", "Al3 -1.867 -0.658 1.653 +2.40 -0.47", "O4 -0.279 2.312 0.394 -1.66 -0.97", "O5 2.247 0.598 0.392 -1.66 -0.99", "Al6 -1.898 -0.645 -0.984 +2.42 -0.44", "O7 -1.021 0.703 -1.854 -1.67 -0.79", "O8 1.248 -0.573 -1.858 -1.67 -0.88", "O9 1.229 2.024 -1.859 -1.66 -0.96", "O10 -2.611 0.621 0.353 -1.71 -0.21", "O11 -2.637 -1.917 0.343 -1.70 -0.26", "O12 -0.983 -2.027 2.547 -1.70 -0.35", "Al13 0.494 0.729 -3.062 +2.51 -0.58", "O14 -1.157 0.845 2.515 -1.69 -0.30", "O15 1.221 -0.745 2.528 -1.69 -0.36", "O16 -1.163 -2.137 -1.811 -1.69 -0.28", "Al17 2.847 -0.623 -0.966 +2.51 -0.50"]}, "references": {"Mg_Al(-1)": "One Mg lies on a 6-fold site of Al, with 6 O at 1.95 to 2.09 Å."}, "primitive_cell_Å": ["-4.7596 0.0000 0.0000", "2.3798 -4.1219 0.0000", "-2.3798 1.3740 4.3321"], "supercell_matrix": [[-2, -3, -1], [0, 2, -1], [3, 0, -1]], "nearest_image_Å": 12.7}, "run_times": ["r²SCAN relaxation in VASP, with core levels and a triplet's single point, 2 runs (189 to 190 atoms): 501 to 739 s each on 16 vCPUs (AMD EPYC).", "r²SCAN relaxation of the perfect cell in VASP, with core levels and Bader charges (190 atoms): 284 s on 16 vCPUs (AMD EPYC).", "r²SCAN single point in VASP, and its Bader charges in critic2, 3 runs (189 to 190 atoms): 188 to 226 s each on 16 vCPUs (AMD EPYC, Intel Xeon).", "r²SCAN single points without a core hole and with each, in VASP, from a semilocal warm-up, 4 runs (189 to 190 atoms): 305 to 862 s each on 16 vCPUs (AMD EPYC, Intel Xeon).", "HSE06 single point without a core hole, in VASP, from a semilocal warm-up, 3 runs (189 to 190 atoms): 979 to 1,522 s each on 16 vCPUs (AMD EPYC).", "HSE06 single point with a core hole, in VASP, from a semilocal warm-up, 6 runs (189 to 190 atoms): 1,090 to 1,375 s each on 16 vCPUs (AMD EPYC, Intel Xeon).", "PBEsol single points without a core hole and with each, in VASP, from a semilocal warm-up, 4 runs (189 to 190 atoms): 177 to 341 s each on 16 vCPUs (AMD EPYC).", "PBEsol single point without a core hole, in VASP, from a semilocal warm-up (190 atoms): 63 s on 16 vCPUs (Intel Xeon)."]}